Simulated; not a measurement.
{"formula": "Sc2Ir6C", "space_group": "Fm-3m", "property": "relaxed structure and formation energy", "method": {"name": "r²SCAN", "program": "our DFT code", "known_error": "On alloys and other crystals with few anions or none in our tests, it missed measured formation enthalpies by 0.05 eV per atom and volumes by 1.5% on average. Its competing phases and elements may have used any of our builds. Put on one zero, their energies agreed within 0.13 meV per atom in nine of ten, but about one magnetic run in fifty ended in another state."}, "notes": ["A learned potential took the relaxation's first steps, and DFT finished it. No distortion of lower symmetry was looked for, except any that an order of spins or orbitals brings, so the crystal may be unstable against one.", "The values with spin–orbit coupling rest on a further run, with no atom moved. All the others leave it out. In our tests on six compounds, our DFT code and VASP differed by 0.01 eV per atom on average in the coupling's effect on the formation energy.", "The hull is built from a list of measured and predicted phases of these elements, in the same method. Most of those were relaxed by a learned potential and then loosely by DFT, which in a few left the potential's cell as it was.", "In our tests the cohesive energies of 22 transition metals missed by 0.4 eV per atom on average, and a compound carries its elements' errors in proportion.", "The states at the Fermi level are averaged over about 0.1 eV.", "The formation energy is relative to hcp Sc (ferromagnetic in r²SCAN, unlike the real metal; the moments lower that metal by about 40 meV per Sc atom), fcc Ir and graphite.", "Our list of phases has no other structure of this formula, so none was compared."], "values": {"formation_energy_eV_per_atom": -0.663, "energy_above_hull_meV_per_atom": 0, "cohesive_energy_eV_per_atom": 7.15, "band_gap_eV": 0.0, "states_at_fermi_level_per_eV_per_atom": 0.32, "unenhanced_sommerfeld_coefficient_mJ_per_K2_per_mol_of_atoms": 0.75, "density_g_per_cm3": 16.39, "volume_Å3_per_atom": 14.13, "magnetic_order": "none", "formation_energy_with_spin_orbit_eV_per_atom": -0.63, "band_gap_with_spin_orbit_eV": 0.0, "states_at_fermi_level_with_spin_orbit_per_eV_per_atom": 0.31, "dimensions_of_bonding": 3, "is_polar": false, "nearest_neighbours_Å": {"Ir–C": 2.05, "Sc–Ir": 2.82}, "neighbours": {"Sc": "12 Ir at 2.82 Å [cuboctahedron]", "Ir": "1 C at 2.05 Å, 8 Ir (4 at 2.75 and 4 at 2.90 Å) and 4 Sc at 2.82 Å", "C": "6 Ir at 2.05 Å [CIr₆ octahedron]"}, "shortest_distances_of_other_pairs_Å": {"Sc–Sc": 3.99}, "lowest_mixture_of_other_formulas": [{"formula": "ScIr2", "space_group": "P6_3/mmc", "share_of_atoms": 0.533, "formation_energy_eV_per_atom": -0.848, "structure_is_from": "OQMD"}, {"formula": "ScIr7", "space_group": "Fm-3m", "share_of_atoms": 0.356, "formation_energy_eV_per_atom": -0.389, "structure_is_from": "Alexandria"}, {"formula": "C", "share_of_atoms": 0.111}], "energy_above_that_mixture_meV_per_atom": -72}, "structure": {"cell": {"a": 7.982}, "sites": [["Sc", "8c", 0.25, 0.25, 0.25], ["Ir", "24e", 0.2566, 0, 0], ["C", "4a", 0, 0, 0]], "relaxed_in": "r²SCAN", "before_relaxation": {"source": "a calculated one, made by putting other elements into a structure from the Materials Project or the Crystallography Open Database and relaxing it with the learned potential PET-OMat", "space_group": "Fm-3m", "cell": {"a": 8.034}, "sites": [["Sc", "8c", 0.25, 0.25, 0.25], ["Ir", "24e", 0.2569, 0, 0], ["C", "4a", 0, 0, 0]]}}, "notes_on_the_results": {"notes": ["The ScIr₂ in the mixture lies 37 meV per atom below a measured form, which is in space group Fd-3m (COD 2310175).", "The relaxed crystal is itself among the listed phases, one built by analogy with a form of Sc₂Rh₆C.", "No lower state came from starting with parallel spins."]}, "run_times": {"relaxation_and_ground_state": ["The learned potential PET-MAD, first guess at the structure, which DFT may not use (9 atoms): 14 s on 4 vCPUs (AMD EPYC).", "Our DFT code, r²SCAN single point, 5 runs (9 atoms): from 6 s (7×7×7 k-mesh, light settings) to 9 s (7×7×7 k-mesh, spin-polarised, light settings) on 4 vCPUs (AMD EPYC), summing to 42 s.", "Our DFT code, r²SCAN relaxation (9 atoms, 7×7×7 k-mesh, 5 steps): 10 s on 4 vCPUs (AMD EPYC).", "Our DFT code, r²SCAN single point with band energies (9 atoms, 7×7×7 k-mesh, bands at 72 k-points): 12 s on 4 vCPUs (AMD EPYC).", "Our DFT code, r²SCAN single point with density of states (9 atoms, 5×5×5 k-mesh, 10×10×10 k-mesh for the density of states): 10 s on 4 vCPUs (AMD EPYC).", "Our DFT code, r²SCAN+SOC single point with density of states (9 atoms, 5×5×5 k-mesh, 10×10×10 k-mesh for the density of states): 11 s on 16 vCPUs (AMD EPYC).", "Together these used 8.8 vCPU-minutes."]}}